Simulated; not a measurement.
{"material": "amorphous SiO₂/largely crystalline HfO₂ with an oxide layer of 75% Zr and 25% Ge", "family": "dipole layers between amorphous silica and largely crystalline hafnia", "design": {"dopant": "Zr", "codopant": "Ge", "share": 25}, "added_cations_1e14_per_cm2": {"Ge": 1.81, "Zr": 5.44}, "method": "Learned potentials made this structure. NEP89 quenched the two films, and PET-MAD relaxed them, and then, with every mass set to 25 u, melted the middle of the stack at 5000 K, held it at 3200 K for 4.5 ps, cooled it to 1400 K in 9 ps and then to 100 K, and relaxed it. r²SCAN at 500 eV (PAW, Γ point, dipole correction) then relaxed it for up to 12 steps, towards 0.12 eV/Å. Atoms tagged 0 stayed where the potentials put them, and those tagged 2 moved as one body. The undoped stacks' and crystalline oxides' values were calculated beforehand in the DFT code, with the same PAW files. A threshold shift is the vacuum step of a blank, which is the same stack with a layer of HfO₂, less this stack's.", "check_against_measurements": "This method missed its check: for six elements, differences between mean shifts were 0.32 V off, where 0.25 was allowed and predicting no change gives 0.44. That supports a large change's direction, and not its size. The other quantities are unchecked. No measured shift was compared for Ge. No measured shift was compared for Zr.", "limits": "There is no silicon channel, gate metal or fixed charge, and the layer was put at the interface by hand. The potentials have no explicit long-range electrostatics. PET-MAD's energies favour large dipoles more than r²SCAN's do, so it probably exaggerates differences between layers. The slab's free faces can set its gap. The melt's height is fixed by an assumed volume for each oxide, which the added thickness mostly repeats.", "note": "This is one small glass. Its step scatters from glass to glass by 0.6 to 1.2 V, depending on the layer, so only the mean of many is a prediction. A state's shares are as the DFT code divides it among the atoms, and another division would give other shares.", "zero_of_the_shifts": "The blank only adds HfO₂ to HfO₂, which should shift nothing, yet its vacuum step lies 0.26 ± 0.05 V from that of the stack with no layer, for an unknown cause. So the zero of these shifts is unsure by about that much, and those from the blank were mostly more negative than the measured ones. This layer's mean shift is negative from the blank and positive from the stack with no layer, so the calculation doesn't show which way it moves a threshold.", "threshold_shift_of_all_cells_V": {"mean": -0.097, "standard_error": 0.07, "cells": 127, "mean_from_the_stack_with_no_layer": 0.168}, "r2SCAN": {"vacuum_step_hafnia_less_silica_eV": -2.484, "slab_gap_eV": 3.322, "highest_filled_state_shares": {"Si": 0.03, "O": 0.94, "Hf": 0.0, "Zr": 0.03, "Ge": 0.0}, "lowest_empty_state_shares": {"Si": 0.01, "O": 0.36, "Hf": 0.22, "Zr": 0.39, "Ge": 0.01}, "threshold_shift_V": 0.571, "largest_force_left_eV_per_angstrom": 0.126, "dopants": {"Ge": {"effective_coordination_number": 3.96, "oxygen_bond_angstrom": 1.769, "share_of_its_oxygens_on_Si": 0.25, "share_of_its_oxygens_on_Hf": 0.38}, "Zr": {"effective_coordination_number": 4.82, "oxygen_bond_angstrom": 2.063, "share_of_its_oxygens_on_Si": 0.3, "share_of_its_oxygens_on_Hf": 0.59}}, "Si_O_Si_bridges": 39, "oxygens_on_one_Si": 18, "O_O_bonds": 0}, "structure_from_the_learned_potentials": {"cell_angstrom": [10.5, 10.5, 29.0], "elements": "Si Si O O O O Si Si O Si Si Si O O Si O O O O O Si Si Si O Si Si O O Si Si O Si O O O O O Si Si O O O O O O O O O O O Si O Si O O O Si O O O Si O O O O O O O O Si Si O O O O O O O O Hf Hf O Hf Hf O O Hf O O Hf Hf O O O Hf O O O O O O O Hf O O Hf Hf Hf Hf O O Hf Hf O O O Hf Hf O O O O O O Hf O O Hf Hf O O O O Hf O O Hf O O O Hf O Hf O O O O O Zr O O O Ge O O O Zr Zr O O Zr Zr Ge O O Zr O O", "tags": "010100010111011111010101011000001110111100011011101101011010000110011010122222112222222112211212121211111112222112212221112122121212211111221111111111111111111111111111", "positions_angstrom": [[0.085, 1.847, 6.165], [1.196, 8.362, 9.273], [5.733, 1.923, 8.828], [1.919, 1.224, 11.019], [9.48, 2.924, 5.534], [9.494, 8.159, 6.105], [8.336, 3.964, 6.161], [1.956, 10.222, 11.684], [6.788, 7.422, 5.875], [2.898, 2.52, 11.1], [6.865, 1.187, 9.76], [4.012, 0.924, 13.254], [6.843, 3.628, 5.586], [5.637, 5.926, 11.007], [4.761, 7.31, 11.134], [0.86, 2.758, 15.88], [5.573, 8.366, 12.033], [9.744, 7.25, 14.172], [8.656, 5.58, 6.056], [5.632, 4.501, 18.138], [0.212, 9.227, 6.456], [1.03, 4.256, 12.574], [4.4, 2.756, 8.433], [8.292, 9.731, 13.039], [8.275, 7.118, 6.537], [8.962, 7.065, 9.519], [1.928, 9.224, 10.414], [4.267, 8.167, 5.094], [3.259, 9.254, 5.844], [3.869, 7.798, 8.212], [1.657, 8.867, 5.733], [5.261, 3.991, 5.847], [3.384, 2.764, 16.515], [9.543, 5.569, 9.348], [3.365, 6.849, 11.879], [4.216, 2.88, 5.222], [3.467, 10.165, 12.355], [9.331, 2.565, 19.037], [9.472, 4.599, 10.633], [3.602, 3.07, 9.764], [1.594, 2.156, 5.616], [10.28, 0.24, 5.969], [2.362, 7.375, 8.64], [4.625, 7.89, 9.628], [2.907, 1.114, 14.402], [8.092, 7.309, 8.157], [8.309, 1.558, 9.127], [3.983, 2.23, 12.278], [6.674, 1.501, 11.353], [3.715, 9.208, 7.414], [9.86, 6.063, 15.254], [7.99, 7.117, 10.823], [5.203, 6.975, 5.773], [2.016, 3.809, 11.422], [8.313, 3.641, 7.741], [7.225, 5.909, 13.121], [7.161, 5.874, 11.513], [0.012, 2.103, 7.767], [10.317, 7.834, 9.953], [4.516, 6.73, 7.213], [3.172, 1.799, 5.893], [5.078, 5.465, 5.147], [3.427, 1.845, 7.504], [1.934, 5.186, 13.562], [10.005, 3.231, 10.009], [3.462, 0.288, 5.337], [4.916, 3.97, 7.46], [8.629, 9.424, 15.899], [6.82, 10.053, 9.927], [9.313, 2.744, 8.635], [3.112, 6.354, 13.407], [0.502, 9.185, 8.075], [8.311, 2.578, 20.338], [4.36, 4.341, 22.093], [1.884, 2.586, 23.851], [4.693, 6.09, 23.905], [9.942, 2.583, 23.906], [1.884, 6.088, 23.852], [0.926, 0.638, 17.762], [9.668, 6.012, 18.426], [3.25, 9.587, 22.378], [7.132, 9.589, 23.85], [5.838, 7.836, 23.48], [0.586, 4.333, 23.481], [4.36, 0.838, 22.094], [1.832, 7.838, 21.892], [0.585, 7.834, 23.48], [5.546, 7.688, 18.208], [8.786, 1.131, 18.413], [0.588, 0.834, 23.481], [8.501, 9.586, 22.378], [8.728, 1.78, 15.078], [3.125, 4.302, 18.423], [9.612, 0.835, 22.093], [4.514, 2.67, 18.334], [7.083, 7.834, 21.893], [6.007, 9.717, 16.588], [1.884, 9.586, 23.851], [0.707, 4.691, 17.983], [7.134, 6.089, 23.852], [8.978, 6.275, 16.586], [2.941, 9.592, 20.244], [6.895, 4.399, 19.742], [5.772, 6.086, 20.11], [0.362, 2.583, 19.586], [1.582, 7.932, 19.786], [1.66, 4.358, 19.821], [3.249, 6.09, 22.378], [5.835, 0.837, 23.48], [4.692, 9.587, 23.905], [7.13, 2.586, 23.85], [4.476, 9.459, 17.945], [2.124, 7.818, 16.211], [9.943, 6.084, 23.903], [1.832, 4.337, 21.895], [8.131, 8.278, 18.111], [8.499, 2.584, 22.379], [8.5, 6.085, 22.378], [4.69, 2.59, 23.906], [5.756, 9.855, 19.526], [0.367, 2.927, 13.256], [0.429, 9.617, 19.666], [9.61, 4.333, 22.094], [2.916, 2.555, 20.198], [3.25, 2.589, 22.378], [7.082, 0.836, 21.894], [0.633, 9.355, 15.824], [5.835, 4.338, 23.482], [9.873, 9.2, 14.036], [7.08, 4.338, 21.895], [8.256, 6.168, 19.969], [1.833, 0.839, 21.893], [9.611, 7.836, 22.091], [6.902, 7.93, 19.77], [0.913, 6.056, 15.776], [3.013, 6.093, 20.208], [7.112, 0.787, 19.776], [5.859, 2.536, 19.88], [4.361, 7.839, 22.092], [9.942, 9.584, 23.905], [1.828, 0.74, 19.695], [0.492, 6.131, 20.035], [4.31, 6.103, 18.594], [3.455, 0.827, 18.277], [3.006, 7.92, 18.264], [10.355, 5.125, 11.88], [6.002, 1.715, 17.32], [8.715, 4.001, 18.464], [10.034, 9.633, 17.621], [7.913, 4.504, 11.069], [5.543, 0.674, 13.832], [0.418, 7.74, 17.939], [7.243, 8.465, 16.514], [3.202, 9.608, 16.348], [0.786, 9.861, 12.762], [9.382, 4.592, 14.742], [6.69, 1.584, 15.428], [2.114, 4.449, 16.532], [6.604, 7.073, 15.726], [6.36, 3.427, 15.065], [6.227, 5.421, 14.687], [2.332, 1.026, 16.255], [9.989, 2.937, 14.773], [2.676, 7.592, 14.345], [4.439, 5.622, 13.992], [6.679, 10.041, 11.944], [3.356, 6.07, 16.627], [8.138, 9.592, 20.328]]}, "structure_after_r2SCAN": {"cell_angstrom": [10.5, 10.5, 29.0], "elements": "Si Si O O O O Si Si O Si Si Si O O Si O O O O O Si Si Si O Si Si O O Si Si O Si O O O O O Si Si O O O O O O O O O O O Si O Si O O O Si O O O Si O O O O O O O O Si Si O O O O O O O O Hf Hf O Hf Hf O O Hf O O Hf Hf O O O Hf O O O O O O O Hf O O Hf Hf Hf Hf O O Hf Hf O O O Hf Hf O O O O O O Hf O O Hf Hf O O O O Hf O O Hf O O O Hf O Hf O O O O O Zr O O O Ge O O O Zr Zr O O Zr Zr Ge O O Zr O O", "tags": "010100010111011111010101011000001110111100011011101101011010000110011010122222112222222112211212121211111112222112212221112122121212211111221111111111111111111111111111", "positions_angstrom": [[0.085, 1.847, 6.165], [1.224, 8.402, 9.279], [5.733, 1.923, 8.828], [1.972, 1.408, 10.916], [9.48, 2.924, 5.534], [9.494, 8.159, 6.105], [8.336, 3.964, 6.161], [2.01, 10.416, 11.584], [6.788, 7.422, 5.875], [2.893, 2.739, 11.045], [6.863, 1.247, 9.78], [3.944, 1.268, 13.247], [6.843, 3.628, 5.586], [5.614, 6.009, 11.033], [4.758, 7.401, 11.122], [0.734, 3.26, 15.864], [5.532, 8.459, 12.054], [9.681, 7.624, 13.947], [8.656, 5.58, 6.056], [5.412, 5.037, 18.031], [0.212, 9.227, 6.456], [0.991, 4.479, 12.551], [4.4, 2.756, 8.433], [8.223, 10.087, 13.033], [8.275, 7.118, 6.537], [8.979, 7.116, 9.514], [1.98, 9.342, 10.371], [4.267, 8.167, 5.094], [3.259, 9.254, 5.844], [3.869, 7.798, 8.212], [1.657, 8.867, 5.733], [5.261, 3.991, 5.847], [3.242, 3.287, 16.458], [9.54, 5.616, 9.315], [3.323, 6.987, 11.826], [4.216, 2.88, 5.222], [3.485, 10.442, 12.379], [9.104, 3.193, 18.889], [9.442, 4.662, 10.599], [3.596, 3.246, 9.704], [1.594, 2.156, 5.616], [10.28, 0.24, 5.969], [2.362, 7.375, 8.64], [4.64, 7.96, 9.614], [2.763, 1.59, 14.286], [8.092, 7.309, 8.157], [8.321, 1.566, 9.168], [4.003, 2.505, 12.206], [6.604, 1.635, 11.349], [3.715, 9.208, 7.414], [9.782, 6.518, 15.107], [7.994, 7.16, 10.818], [5.203, 6.975, 5.773], [1.994, 3.999, 11.429], [8.313, 3.641, 7.741], [7.162, 5.974, 13.136], [7.147, 5.94, 11.514], [0.012, 2.103, 7.767], [10.348, 7.868, 9.976], [4.516, 6.73, 7.213], [3.172, 1.799, 5.893], [5.078, 5.465, 5.147], [3.427, 1.845, 7.504], [1.85, 5.447, 13.562], [9.98, 3.28, 10.012], [3.462, 0.288, 5.337], [4.916, 3.97, 7.46], [8.695, 9.671, 15.776], [6.796, 10.117, 10.015], [9.313, 2.744, 8.635], [3.039, 6.619, 13.375], [0.502, 9.185, 8.075], [8.093, 3.175, 20.193], [4.129, 4.959, 21.959], [1.653, 3.204, 23.716], [4.462, 6.709, 23.77], [9.712, 3.202, 23.771], [1.653, 6.706, 23.717], [0.731, 1.192, 17.608], [9.459, 6.669, 18.316], [3.019, 10.206, 22.243], [6.902, 10.208, 23.715], [5.607, 8.455, 23.345], [0.355, 4.951, 23.346], [4.129, 1.457, 21.96], [1.601, 8.457, 21.758], [0.354, 8.453, 23.345], [5.478, 8.286, 18.001], [8.53, 1.801, 18.216], [0.358, 1.452, 23.346], [8.27, 10.205, 22.243], [8.612, 2.163, 15.071], [2.919, 4.906, 18.323], [9.382, 1.454, 21.958], [4.208, 3.213, 18.349], [6.852, 8.452, 21.758], [6.228, 10.177, 16.404], [1.653, 10.204, 23.716], [0.503, 5.313, 17.845], [6.903, 6.708, 23.718], [8.86, 6.853, 16.396], [2.676, 10.199, 20.183], [6.688, 5.01, 19.618], [5.569, 6.707, 19.967], [0.138, 3.193, 19.44], [1.49, 8.525, 19.625], [1.418, 4.99, 19.668], [3.018, 6.708, 22.244], [5.604, 1.455, 23.346], [4.461, 10.205, 23.77], [6.899, 3.204, 23.715], [4.586, 10.167, 17.672], [2.115, 8.377, 16.065], [9.712, 6.703, 23.768], [1.602, 4.956, 21.76], [8.105, 8.645, 18.037], [8.268, 3.202, 22.244], [8.269, 6.703, 22.243], [4.459, 3.209, 23.772], [5.541, 10.352, 19.492], [0.271, 3.194, 13.265], [0.229, 10.16, 19.488], [9.379, 4.951, 21.96], [2.728, 3.135, 20.037], [3.019, 3.208, 22.243], [6.851, 1.455, 21.759], [0.654, 9.93, 15.65], [5.604, 4.957, 23.347], [9.873, 9.565, 13.892], [6.849, 4.957, 21.76], [8.061, 6.741, 19.907], [1.602, 1.458, 21.758], [9.38, 8.454, 21.956], [6.735, 8.542, 19.648], [0.818, 6.598, 15.649], [2.807, 6.728, 20.056], [6.85, 1.4, 19.569], [5.643, 3.149, 19.798], [4.13, 8.457, 21.957], [9.712, 10.203, 23.77], [1.591, 1.294, 19.559], [0.28, 6.752, 19.9], [4.15, 6.742, 18.448], [3.204, 1.335, 18.181], [2.971, 8.593, 18.147], [10.308, 5.287, 11.82], [5.678, 1.812, 17.513], [8.508, 4.653, 18.351], [9.969, 10.13, 17.453], [7.89, 4.565, 11.071], [5.434, 1.047, 13.936], [0.388, 8.29, 17.755], [7.294, 8.736, 16.372], [3.249, 10.158, 16.14], [0.797, 10.122, 12.621], [9.307, 5.002, 14.731], [6.61, 1.84, 15.495], [1.956, 4.99, 16.42], [6.444, 7.447, 15.604], [6.226, 3.709, 15.336], [6.128, 5.68, 14.721], [2.203, 1.53, 16.151], [9.863, 3.337, 14.753], [2.622, 7.938, 14.215], [4.332, 5.884, 14.04], [6.551, 10.211, 11.991], [3.221, 6.628, 16.54], [7.936, 10.229, 20.157]]}, "run_times": ["melt and quench of 2 cells with the learned potential PET-MAD, 64 runs (168 atoms): 2,061 to 4,903 s each on 4 vCPUs (AMD EPYC, Intel Xeon).", "r²SCAN relaxation, 128 runs (168 atoms): 101 to 600 s each on 16 vCPUs (AMD EPYC, Intel Xeon).", "HSE06 single point, 4 runs (168 atoms): 434 to 776 s each on 16 vCPUs (AMD EPYC, Intel Xeon)."]}